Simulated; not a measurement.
{"material": "Ni on InP(001)", "family": "semiconductors under one contact", "design": {"semiconductor": "InP", "face": "(001)", "contact": "Ni"}, "name": "Ni on InP(001)", "semiconductor": "InP", "semiconductor_face": "(001)", "contact": "Ni", "contact_structure": "fcc", "contact_space_group": "Fm-3m", "spin": "collinear, started from parallel moments", "terminating_element": null, "segregated_element": null, "method": "Periodic cells of alternating semiconductor and contact, each with two interfaces and its own orientation of the contact, which takes the strain. The learned potential PET-MAD chose each cell's endings and arrangement. Our DFT code then relaxed all but the semiconductor's middle in r²SCAN (PAW, 480 eV). A barrier joins r²SCAN's Fermi level to the bulk's HSE06 band edges through the electrostatic potential in that middle, with spin–orbit coupling in the valence edge. It and the interface energy are means of the cell's two interfaces. The interface energy is against the bulk semiconductor and the strained contact, whose strain energy is r²SCAN's, at the chemical potentials given, which are in the middle of any range that is left free, and against the pure element for any added atoms. What any stress in that crystal adds to their difference is taken out. The comparison with measurements doesn't test that strain energy. The interface energy with no reservoir has each cell at the potentials that favour it least, of those that the two crystals allow. A relaxation has settled once its forces are under 0.12 eV/Å and the next step promises under 0.03 eV, or once they are under 0.35 eV/Å and two steps have gained under 0.03 eV.", "check_against_measurements": {"summary": "The calculated electron barriers were compared with 84 published values, for cleanly laid metals and a few silicides on 16 semiconductors, and their difference between two semiconductors under one contact was 0.42 eV off (root mean square), or 0.38 eV without two partly finished cases. Diamond, SiC, GaN and ZnO were then set aside, as their barriers had been 0.6 to 1.2 eV off in separate checks of changing the contact, and on the other eleven it was 0.30 eV off, against 0.58 eV for predicting none, with barriers that were 0.16 eV too low on average, and nearly 0.4 eV on ZnS, ZnTe and CdTe. The difference between two contacts on one III–V crystal was worse than predicting none, and so was that between two nitrides or other such compounds on Si or Ge. On Ge, counting a later comparison, six of the seven contacts that were calculated under 0.35 eV measure 0.49 to 0.60. The ordered alloys, InAs, GaSb, AlSb, AlP, BP, BAs, BeTe, CdSe, the polar faces of CdS, compound contacts on any of these but Si and Ge, hole barriers, interface energies and the effect of changing the face are unchecked.", "properties": {"electron barrier": {"bar": "missed, with an error in a change of 0.42 eV, against a bar of 0.40 and 1.50 for predicting no change, once two partly finished cases are counted", "least_change_taken_as_resolved": "0.45 eV"}}, "failed": {"a barrier's change between two contacts on one III–V crystal": "an error in a change of 0.22 eV, against a bar of 0.40 and 0.17 for predicting no change", "a barrier's change between two nitrides or other such compounds on Si or Ge": "an error in a change of 0.36 eV, against a bar of 0.40 and 0.26 for predicting no change"}}, "notes": ["every interface is clean and at 0 K; the search lets the outer 3 to 4 Å of each crystal mix, which for a reactive metal can take up most or all of the contact, as that may be only 11 Å thick", "the search is short and can miss the lowest arrangement, and the barriers have no image lowering or band bending", "the k-mesh is shifted to leave out the zone's centre, so states at a band's very edge aren't sampled; a negative barrier means that the Fermi level lies in the band, and its size is rough", "VASP supplied the band edges' small steps from the k-mesh to the true extrema, and the spin–orbit shift"], "caution": "Some of these results are doubtful; see the notes after them.", "electron_barrier_eV": 0.31, "hole_barrier_eV": 1.03, "hse06_band_gap_eV": 1.34, "interface_energy_J_per_m2": -0.1, "interface_energy_with_no_reservoir_J_per_m2": 0.14, "values_are": "means over the cells", "cells_without_a_result": 0, "barrier_standard_error_eV": 0.07, "barrier_standard_error_is": "from the 0.14 eV by which such a contact's cells usually scatter", "chemical_potentials_against_the_elements_eV": {"In": -0.38, "P": -0.38, "Ni": 0.0}, "cells": [{"contact_face": "(111)", "contact_strains_percent": [1.8, -2.0], "area_angstrom2": 104.6, "formula": "In48Ni132P57", "electron_barrier_eV": 0.4, "hole_barrier_eV": 0.94, "interface_energy_J_per_m2": -0.08, "k_mesh": [4, 2, 1], "largest_force_eV_per_angstrom": 0.064, "relaxation_settled": true, "thickest_mixed_layer_angstrom": 2.2, "contact_atoms": 132, "contact_atoms_over_3.6_angstrom_from_the_semiconductors": 60, "structure_from_the_learned_potential": {"lattice_angstrom": [[8.349, 0.0, 0.0], [0.0, 12.523, 0.0], [-3.013, -5.926, 37.625]], "species": ["Ni", "Ni", "Ni", "Ni", "Ni", "Ni", "Ni", "Ni", "Ni", "Ni", "Ni", "Ni", "Ni", "Ni", "Ni", "Ni", "Ni", "Ni", "Ni", "Ni", "P", "P", "P", "P", "P", "P", "P", "Ni", "Ni", "Ni", "Ni", "Ni", "Ni", "Ni", "Ni", "Ni", "Ni", "Ni", "Ni", "Ni", "Ni", "P", "Ni", "In", "In", "In", "In", "In", "In", "P", "P", "P", "P", "P", "P", "In", "In", "In", "In", "In", "In", "P", "P", "P", "P", "P", "P", "In", "In", "In", "In", "In", "In", "P", "P", "P", "P", "P", "P", "In", "In", "In", "In", "In", "In", "P", "P", "P", "P", "P", "P", "In", "In", "In", "In", "In", "In", "P", "P", "P", "P", "P", "P", "In", "In", "In", "In", "In", "In", "P", "P", "P", "P", "P", "P", "In", "In", "In", "In", "In", "In", "P", "P", "P", "P", "P", "P", "In", "In", "In", "In", "In", "In", "Ni", "Ni", "Ni", "P", "Ni", "Ni", "Ni", "Ni", "Ni", "Ni", "Ni", "Ni", "Ni", "Ni", "Ni", "Ni", "Ni", "Ni", "P", "P", "P", "P", "P", "P", "Ni", "Ni", "Ni", "Ni", "Ni", "Ni", "Ni", "Ni", "Ni", "Ni", "Ni", "Ni", "Ni", "Ni", "Ni", "Ni", "Ni", "Ni", "Ni", "Ni", "Ni", "Ni", "Ni", "Ni", "Ni", "Ni", "Ni", "Ni", "Ni", "Ni", "Ni", "Ni", "Ni", "Ni", "Ni", "Ni", "Ni", "Ni", "Ni", "Ni", "Ni", "Ni", "Ni", "Ni", "Ni", "Ni", "Ni", "Ni", "Ni", "Ni", "Ni", "Ni", "Ni", "Ni", "Ni", "Ni", "Ni", "Ni", "Ni", "Ni", "Ni", "Ni", "Ni", "Ni", "Ni", "Ni", "Ni", "Ni", "Ni", "Ni", "Ni", "Ni", "Ni", "Ni", "Ni", "Ni", "Ni", "Ni", "Ni", "Ni"], "cartesian_positions_angstrom": [[6.4, 3.61, -14.991], [4.309, 12.442, -14.919], [0.156, 7.316, -14.931], [2.218, 11.144, -14.914], [0.143, 2.43, -14.94], [6.427, 11.201, -14.854], [6.407, 6.122, -14.94], [2.25, 3.596, -14.906], [2.232, 8.63, -14.88], [4.32, 7.383, -14.867], [2.216, 1.089, -14.914], [6.425, 8.607, -14.845], [4.311, 2.366, -14.874], [6.412, 1.184, -14.848], [2.285, 6.128, -14.841], [4.338, 4.865, -14.823], [0.154, 4.883, -14.842], [0.17, 12.433, -14.79], [0.13, 9.826, -14.728], [4.314, 9.906, -14.638], [6.296, 4.822, -13.231], [2.888, 4.735, -13.144], [5.203, 11.69, -13.091], [5.198, 8.265, -13.091], [0.816, 8.183, -13.095], [0.664, 1.496, -13.086], [0.201, 11.146, -13.016], [3.053, 12.153, -12.853], [2.771, 2.07, -12.876], [5.005, 1.253, -12.804], [7.089, 2.734, -12.784], [1.92, 10.009, -12.778], [7.182, 7.147, -12.76], [6.673, 10.029, -12.692], [1.016, 3.673, -12.729], [3.017, 7.853, -12.674], [1.219, 6.108, -12.636], [7.238, 0.217, -12.594], [4.647, 3.586, -12.552], [4.653, 6.083, -12.518], [4.242, 10.039, -12.136], [7.974, 4.968, -11.761], [5.281, 8.066, -10.948], [6.051, 1.962, -10.564], [2.685, 6.501, -10.454], [2.629, 2.248, -10.439], [2.492, 10.538, -10.355], [5.981, 10.463, -10.23], [5.996, 5.821, -10.198], [2.22, 4.324, -8.97], [2.13, 0.136, -8.949], [6.171, 8.216, -8.845], [6.244, 0.011, -8.859], [2.098, 8.453, -8.858], [6.24, 3.844, -8.732], [4.15, 12.54, -7.366], [4.149, 4.149, -7.307], [4.131, 8.356, -7.317], [0.043, 12.546, -7.426], [0.099, 4.178, -7.458], [-0.008, 8.338, -7.44], [4.163, 2.066, -5.866], [4.173, 6.253, -5.88], [4.172, 10.459, -5.891], [0.024, 2.103, -5.932], [0.004, 6.253, -5.941], [-0.003, 10.439, -5.949], [6.262, 10.436, -4.428], [6.262, 2.087, -4.428], [6.262, 6.262, -4.428], [2.087, 10.436, -4.428], [2.087, 2.087, -4.428], [2.087, 6.262, -4.428], [6.262, 0.0, -2.952], [6.262, 4.174, -2.952], [6.262, 8.349, -2.952], [2.087, 0.0, -2.952], [2.087, 4.174, -2.952], [2.087, 8.349, -2.952], [0.0, 8.349, -1.476], [0.0, 12.524, -1.476], [0.0, 4.174, -1.476], [4.174, 8.349, -1.476], [4.174, 12.524, -1.476], [4.174, 4.174, -1.476], [0.0, 10.436, 0.0], [0.0, 2.087, 0.0], [0.0, 6.262, 0.0], [4.174, 10.436, 0.0], [4.174, 2.087, 0.0], [4.174, 6.262, 0.0], [2.087, 6.262, 1.476], [2.087, 10.436, 1.476], [2.087, 2.087, 1.476], [6.262, 6.262, 1.476], [6.262, 10.436, 1.476], [6.262, 2.087, 1.476], [2.087, 8.349, 2.952], [2.087, 0.0, 2.952], [2.087, 4.174, 2.952], [6.262, 8.349, 2.952], [6.262, 0.0, 2.952], [6.262, 4.174, 2.952], [4.174, 4.174, 4.428], [4.174, 8.349, 4.428], [4.174, 12.524, 4.428], [0.0, 4.174, 4.428], [0.0, 8.349, 4.428], [0.0, 0.0, 4.428], [4.139, 6.234, 5.899], [4.195, 10.441, 5.904], [4.139, 2.104, 5.897], [-0.05, 6.244, 5.927], [0.057, 10.435, 5.905], [0.038, 2.107, 5.911], [6.252, 2.172, 7.302], [6.192, 6.271, 7.407], [6.308, 10.418, 7.349], [2.096, 2.113, 7.459], [2.054, 6.239, 7.375], [2.129, 10.461, 7.429], [6.372, 0.066, 8.718], [2.084, 8.314, 8.818], [6.135, 8.364, 8.845], [2.178, 0.011, 8.924], [2.068, 4.186, 9.004], [6.196, 4.166, 8.975], [8.272, 8.031, 10.201], [4.438, 0.39, 10.308], [4.05, 8.324, 10.454], [8.069, 0.896, 10.433], [-0.114, 5.026, 10.481], [4.118, 4.92, 10.506], [1.685, 3.17, 10.945], [6.25, 3.147, 11.0], [1.916, 12.137, 11.106], [0.913, 10.229, 11.458], [3.729, 1.55, 12.49], [6.159, 0.729, 12.438], [7.609, 9.272, 12.475], [0.079, 6.708, 12.514], [4.223, 6.659, 12.529], [2.615, 9.66, 12.561], [4.148, 11.579, 12.559], [6.335, 5.255, 12.654], [2.147, 5.264, 12.603], [5.017, 9.14, 12.668], [0.627, 1.509, 12.687], [8.254, 11.696, 12.669], [-0.008, 3.88, 12.764], [4.29, 3.926, 12.81], [6.189, 10.979, 12.917], [6.34, 7.436, 12.965], [2.142, 7.525, 12.994], [2.172, 3.087, 13.04], [6.301, 2.849, 13.085], [2.243, 0.051, 13.184], [0.779, 10.187, 14.577], [7.097, 1.474, 14.673], [4.94, 0.234, 14.664], [0.768, 7.744, 14.69], [0.766, 5.243, 14.713], [4.953, 5.24, 14.766], [4.974, 7.697, 14.751], [7.073, 6.454, 14.757], [4.967, 10.278, 14.764], [2.894, 6.45, 14.749], [2.851, 1.495, 14.775], [4.943, 2.679, 14.786], [7.014, 8.966, 14.752], [2.925, 8.91, 14.752], [2.876, 11.361, 14.774], [7.034, 3.995, 14.805], [0.79, 0.184, 14.805], [0.798, 2.76, 14.821], [7.06, 11.521, 14.798], [2.892, 4.02, 14.84], [1.433, 3.992, 16.795], [5.603, 3.966, 16.78], [3.541, 5.233, 16.812], [1.439, 6.467, 16.735], [7.712, 5.216, 16.778], [5.625, 6.462, 16.769], [3.537, 7.706, 16.772], [1.437, 8.976, 16.69], [7.706, 7.718, 16.747], [5.619, 8.974, 16.75], [3.54, 10.194, 16.768], [1.436, 11.448, 16.742], [7.717, 10.228, 16.718], [5.614, 11.501, 16.744], [3.525, 0.2, 16.73], [1.443, 1.474, 16.791], [7.711, 0.231, 16.784], [5.617, 1.443, 16.727], [3.524, 2.724, 16.806], [7.693, 2.709, 16.78], [2.088, 5.225, 18.784], [6.264, 5.207, 18.765], [4.189, 6.469, 18.789], [2.084, 7.715, 18.724], [0.004, 6.468, 18.753], [6.266, 7.717, 18.745], [4.188, 8.964, 18.755], [2.09, 10.208, 18.729], [0.006, 8.98, 18.714], [6.273, 10.237, 18.728], [4.173, 11.478, 18.711], [2.087, 0.206, 18.737], [0.008, 11.476, 18.75], [6.268, 0.21, 18.751], [4.173, 1.453, 18.743], [2.085, 2.735, 18.786], [0.011, 1.471, 18.784], [6.253, 2.704, 18.756], [4.174, 3.968, 18.808], [-0.006, 3.961, 18.787], [2.748, 6.48, 20.756], [6.906, 6.463, 20.737], [4.829, 7.718, 20.761], [2.733, 8.95, 20.719], [0.643, 7.734, 20.716], [6.915, 8.975, 20.704], [4.834, 10.249, 20.702], [2.729, 11.478, 20.691], [0.663, 10.224, 20.738], [6.92, 11.484, 20.756], [4.826, 0.186, 20.716], [2.738, 1.468, 20.732], [0.664, 0.202, 20.758], [6.926, 1.45, 20.743], [4.825, 2.704, 20.762], [2.736, 3.973, 20.821], [0.664, 2.734, 20.799], [6.894, 3.948, 20.772], [4.842, 5.209, 20.8], [0.655, 5.203, 20.78]]}, "structure_relaxed_in_r2scan": {"lattice_angstrom": [[8.349, 0.0, 0.0], [0.0, 12.523, 0.0], [-3.0, -5.923, 37.685]], "species": ["Ni", "Ni", "Ni", "Ni", "Ni", "Ni", "Ni", "Ni", "Ni", "Ni", "Ni", "Ni", "Ni", "Ni", "Ni", "Ni", "Ni", "Ni", "Ni", "Ni", "P", "P", "P", "P", "P", "P", "P", "Ni", "Ni", "Ni", "Ni", "Ni", "Ni", "Ni", "Ni", "Ni", "Ni", "Ni", "Ni", "Ni", "Ni", "P", "Ni", "In", "In", "In", "In", "In", "In", "P", "P", "P", "P", "P", "P", "In", "In", "In", "In", "In", "In", "P", "P", "P", "P", "P", "P", "In", "In", "In", "In", "In", "In", "P", "P", "P", "P", "P", "P", "In", "In", "In", "In", "In", "In", "P", "P", "P", "P", "P", "P", "In", "In", "In", "In", "In", "In", "P", "P", "P", "P", "P", "P", "In", "In", "In", "In", "In", "In", "P", "P", "P", "P", "P", "P", "In", "In", "In", "In", "In", "In", "P", "P", "P", "P", "P", "P", "In", "In", "In", "In", "In", "In", "Ni", "Ni", "Ni", "P", "Ni", "Ni", "Ni", "Ni", "Ni", "Ni", "Ni", "Ni", "Ni", "Ni", "Ni", "Ni", "Ni", "Ni", "P", "P", "P", "P", "P", "P", "Ni", "Ni", "Ni", "Ni", "Ni", "Ni", "Ni", "Ni", "Ni", "Ni", "Ni", "Ni", "Ni", "Ni", "Ni", "Ni", "Ni", "Ni", "Ni", "Ni", "Ni", "Ni", "Ni", "Ni", "Ni", "Ni", "Ni", "Ni", "Ni", "Ni", "Ni", "Ni", "Ni", "Ni", "Ni", "Ni", "Ni", "Ni", "Ni", "Ni", "Ni", "Ni", "Ni", "Ni", "Ni", "Ni", "Ni", "Ni", "Ni", "Ni", "Ni", "Ni", "Ni", "Ni", "Ni", "Ni", "Ni", "Ni", "Ni", "Ni", "Ni", "Ni", "Ni", "Ni", "Ni", "Ni", "Ni", "Ni", "Ni", "Ni", "Ni", "Ni", "Ni", "Ni", "Ni", "Ni", "Ni", "Ni", "Ni", "Ni"], "cartesian_positions_angstrom": [[6.408, 3.62, -14.979], [4.32, 12.448, -14.921], [0.17, 7.32, -14.942], [2.242, 11.15, -14.924], [0.152, 2.426, -14.944], [6.431, 11.205, -14.862], [6.413, 6.117, -14.927], [2.253, 3.593, -14.934], [2.244, 8.645, -14.906], [4.321, 7.376, -14.903], [2.239, 1.083, -14.945], [6.44, 8.609, -14.865], [4.321, 2.366, -14.893], [6.419, 1.185, -14.873], [2.293, 6.128, -14.875], [4.336, 4.861, -14.852], [0.165, 4.884, -14.878], [0.175, 12.436, -14.796], [0.144, 9.841, -14.742], [4.333, 9.904, -14.673], [6.309, 4.83, -13.171], [2.893, 4.693, -13.12], [5.208, 11.678, -13.056], [5.199, 8.261, -13.103], [0.833, 8.195, -13.07], [0.657, 1.506, -13.037], [0.195, 11.143, -12.989], [3.049, 12.178, -12.851], [2.764, 2.098, -12.893], [4.999, 1.242, -12.783], [7.071, 2.724, -12.788], [1.922, 10.017, -12.777], [7.226, 7.171, -12.757], [6.677, 10.019, -12.688], [0.976, 3.701, -12.754], [3.032, 7.86, -12.716], [1.245, 6.113, -12.667], [7.253, 0.229, -12.593], [4.656, 3.567, -12.538], [4.626, 6.07, -12.51], [4.234, 10.03, -12.131], [7.986, 5.036, -11.733], [5.371, 8.065, -10.975], [6.084, 1.954, -10.555], [2.669, 6.513, -10.479], [2.633, 2.257, -10.448], [2.486, 10.546, -10.352], [5.977, 10.448, -10.21], [5.977, 5.818, -10.186], [2.203, 4.344, -8.981], [2.111, 0.146, -8.958], [6.183, 8.215, -8.834], [6.242, 0.007, -8.851], [2.094, 8.456, -8.867], [6.226, 3.84, -8.725], [4.134, 12.533, -7.375], [4.124, 4.144, -7.307], [4.129, 8.352, -7.327], [0.041, 12.541, -7.419], [0.096, 4.177, -7.457], [-0.002, 8.331, -7.436], [4.16, 2.06, -5.866], [4.17, 6.253, -5.878], [4.17, 10.454, -5.891], [0.02, 2.102, -5.928], [0.002, 6.249, -5.935], [-0.003, 10.434, -5.943], [6.262, 10.436, -4.428], [6.262, 2.087, -4.428], [6.262, 6.262, -4.428], [2.087, 10.436, -4.428], [2.087, 2.087, -4.428], [2.087, 6.262, -4.428], [6.262, 0.0, -2.952], [6.262, 4.174, -2.952], [6.262, 8.349, -2.952], [2.087, 0.0, -2.952], [2.087, 4.174, -2.952], [2.087, 8.349, -2.952], [0.0, 8.349, -1.476], [0.0, 12.524, -1.476], [0.0, 4.174, -1.476], [4.174, 8.349, -1.476], [4.174, 12.524, -1.476], [4.174, 4.174, -1.476], [0.0, 10.436, 0.0], [0.0, 2.087, 0.0], [0.0, 6.262, 0.0], [4.174, 10.436, 0.0], [4.174, 2.087, 0.0], [4.174, 6.262, 0.0], [2.087, 6.262, 1.476], [2.087, 10.436, 1.476], [2.087, 2.087, 1.476], [6.262, 6.262, 1.476], [6.262, 10.436, 1.476], [6.262, 2.087, 1.476], [2.087, 8.349, 2.952], [2.087, 0.0, 2.952], [2.087, 4.174, 2.952], [6.262, 8.349, 2.952], [6.262, 0.0, 2.952], [6.262, 4.174, 2.952], [4.174, 4.174, 4.428], [4.174, 8.349, 4.428], [4.174, 12.524, 4.428], [0.0, 4.174, 4.428], [0.0, 8.349, 4.428], [0.0, 0.0, 4.428], [4.134, 6.239, 5.899], [4.19, 10.44, 5.904], [4.142, 2.099, 5.884], [-0.059, 6.248, 5.922], [0.052, 10.435, 5.9], [0.039, 2.104, 5.9], [6.254, 2.173, 7.287], [6.188, 6.275, 7.408], [6.306, 10.425, 7.339], [2.103, 2.135, 7.439], [2.045, 6.24, 7.368], [2.123, 10.474, 7.419], [6.361, 0.068, 8.716], [2.073, 8.325, 8.812], [6.154, 8.375, 8.845], [2.169, 0.036, 8.902], [2.07, 4.196, 8.983], [6.178, 4.159, 8.952], [8.289, 8.053, 10.21], [4.431, 0.447, 10.296], [4.076, 8.307, 10.424], [8.072, 0.911, 10.401], [-0.136, 4.977, 10.459], [4.108, 4.936, 10.493], [1.705, 3.202, 10.946], [6.184, 3.137, 10.99], [1.909, 12.151, 11.072], [1.022, 10.213, 11.556], [3.752, 1.544, 12.505], [6.158, 0.727, 12.437], [7.662, 9.258, 12.466], [0.079, 6.695, 12.482], [4.223, 6.695, 12.516], [2.78, 9.511, 12.489], [4.14, 11.571, 12.569], [6.313, 5.256, 12.642], [2.156, 5.263, 12.599], [5.121, 9.152, 12.648], [0.598, 1.513, 12.69], [8.267, 11.705, 12.658], [-0.016, 3.892, 12.772], [4.287, 3.92, 12.801], [6.213, 11.001, 12.833], [6.361, 7.424, 12.934], [2.114, 7.489, 12.952], [2.17, 3.076, 13.027], [6.316, 2.854, 13.067], [2.227, 0.044, 13.146], [0.749, 10.186, 14.62], [7.078, 1.466, 14.687], [4.932, 0.234, 14.688], [0.756, 7.736, 14.695], [0.752, 5.237, 14.742], [4.932, 5.246, 14.767], [4.943, 7.709, 14.748], [7.052, 6.45, 14.758], [4.92, 10.274, 14.757], [2.872, 6.453, 14.756], [2.833, 1.486, 14.777], [4.936, 2.678, 14.792], [6.991, 8.97, 14.747], [2.883, 8.928, 14.785], [2.855, 11.38, 14.78], [7.014, 4.007, 14.816], [0.768, 0.188, 14.812], [0.774, 2.756, 14.827], [7.031, 11.516, 14.78], [2.879, 4.023, 14.837], [1.428, 3.986, 16.807], [5.592, 3.966, 16.798], [3.53, 5.23, 16.822], [1.426, 6.473, 16.765], [7.705, 5.221, 16.796], [5.613, 6.469, 16.768], [3.519, 7.697, 16.785], [1.426, 8.972, 16.719], [7.691, 7.724, 16.754], [5.596, 8.974, 16.75], [3.522, 10.206, 16.79], [1.423, 11.461, 16.757], [7.695, 10.226, 16.735], [5.605, 11.49, 16.752], [3.513, 0.211, 16.759], [1.423, 1.476, 16.802], [7.69, 0.226, 16.793], [5.609, 1.452, 16.75], [3.512, 2.728, 16.811], [7.683, 2.718, 16.794], [2.096, 5.223, 18.807], [6.269, 5.213, 18.78], [4.191, 6.467, 18.803], [2.091, 7.72, 18.763], [0.006, 6.475, 18.781], [6.265, 7.72, 18.756], [4.186, 8.965, 18.773], [2.093, 10.216, 18.758], [0.01, 8.983, 18.741], [6.269, 10.23, 18.751], [4.178, 11.48, 18.735], [2.093, 0.21, 18.76], [0.006, 11.474, 18.762], [6.266, 0.21, 18.774], [4.186, 1.458, 18.77], [2.094, 2.727, 18.8], [0.011, 1.463, 18.802], [6.267, 2.71, 18.779], [4.184, 3.967, 18.824], [0.005, 3.966, 18.81], [2.762, 6.477, 20.793], [6.921, 6.467, 20.762], [4.847, 7.721, 20.785], [2.753, 8.962, 20.762], [0.668, 7.739, 20.753], [6.929, 8.968, 20.738], [4.847, 10.242, 20.739], [2.76, 11.481, 20.738], [0.68, 10.229, 20.764], [6.942, 11.484, 20.78], [4.841, 0.192, 20.75], [2.76, 1.466, 20.769], [0.685, 0.197, 20.776], [6.943, 1.459, 20.779], [4.852, 2.711, 20.79], [2.762, 3.969, 20.844], [0.689, 2.732, 20.815], [6.922, 3.963, 20.802], [4.856, 5.212, 20.826], [0.678, 5.211, 20.817]]}}, {"contact_face": "(311)", "contact_strains_percent": [2.4, -3.0], "area_angstrom2": 69.7, "formula": "In32Ni80P39", "electron_barrier_eV": 0.35, "hole_barrier_eV": 0.98, "interface_energy_J_per_m2": -0.09, "rough_electron_barriers_at_the_semiconductors_upper_and_lower_faces_from_the_field_in_its_middle_eV": [0.41, 0.29], "depth_of_the_deepest_atom_whose_bonding_differs_from_the_bulks_angstrom": 4.6, "k_mesh": [4, 4, 1], "largest_force_eV_per_angstrom": 0.049, "relaxation_settled": true, "thickest_mixed_layer_angstrom": 3.3, "contact_atoms": 80, "contact_atoms_over_3.6_angstrom_from_the_semiconductors": 29, "structure_from_the_learned_potential": {"lattice_angstrom": [[-8.349, 0.0, 0.0], [-4.174, -8.349, 0.0], [2.705, -1.268, 36.427]], "species": ["Ni", "Ni", "Ni", "Ni", "Ni", "Ni", "Ni", "Ni", "Ni", "Ni", "Ni", "Ni", "Ni", "Ni", "P", "Ni", "Ni", "Ni", "Ni", "Ni", "Ni", "P", "P", "P", "Ni", "Ni", "P", "Ni", "Ni", "In", "In", "In", "In", "Ni", "P", "P", "P", "P", "In", "In", "In", "In", "P", "P", "P", "P", "In", "In", "In", "In", "P", "P", "P", "P", "In", "In", "In", "In", "P", "P", "P", "P", "In", "In", "In", "In", "P", "P", "P", "P", "In", "In", "In", "In", "P", "P", "P", "P", "In", "In", "In", "In", "P", "P", "P", "P", "In", "In", "In", "In", "Ni", "P", "Ni", "P", "Ni", "Ni", "Ni", "Ni", "Ni", "Ni", "P", "P", "Ni", "Ni", "Ni", "Ni", "Ni", "P", "P", "Ni", "Ni", "Ni", "Ni", "Ni", "Ni", "Ni", "Ni", "Ni", "Ni", "Ni", "Ni", "Ni", "Ni", "Ni", "Ni", "Ni", "Ni", "Ni", "Ni", "Ni", "Ni", "Ni", "Ni", "Ni", "Ni", "Ni", "Ni", "Ni", "Ni", "Ni", "Ni", "Ni", "Ni", "Ni", "Ni", "Ni", "Ni", "Ni", "Ni", "Ni", "Ni"], "cartesian_positions_angstrom": [[-10.784, -7.095, -15.281], [-6.62, -1.196, -15.269], [-6.582, -8.308, -15.197], [-6.568, -5.924, -15.187], [-2.39, -2.343, -15.174], [-2.368, -4.721, -15.172], [-6.565, -3.548, -15.174], [-4.323, -3.482, -14.226], [-4.313, -5.886, -14.189], [-8.469, -4.775, -14.15], [-4.362, -1.136, -14.17], [-8.512, -7.125, -14.159], [-4.268, -8.307, -14.118], [-8.496, -2.372, -14.104], [-10.386, -8.324, -13.534], [-6.163, -7.122, -13.023], [-2.014, -1.208, -13.01], [-10.475, -6.094, -13.022], [-6.104, -4.716, -12.958], [-1.904, -3.606, -12.91], [-6.348, -2.212, -12.944], [-3.856, -4.471, -12.387], [-7.905, -8.286, -12.362], [-7.973, -3.683, -12.323], [-3.995, -2.297, -12.078], [-8.17, -6.01, -12.025], [-0.453, -0.186, -11.973], [-4.174, -6.447, -11.722], [-6.705, -0.047, -11.425], [-2.08, -2.102, -10.422], [-10.228, -6.112, -10.378], [-5.867, -2.288, -10.374], [-6.293, -6.284, -10.318], [-8.397, -4.155, -10.257], [-6.299, -0.029, -9.015], [-10.331, -4.114, -8.802], [-6.351, -4.202, -8.819], [-2.112, -0.043, -8.858], [0.006, 0.007, -7.468], [-4.223, -0.029, -7.466], [-8.344, -4.157, -7.218], [-4.181, -4.178, -7.378], [-4.165, -6.283, -5.931], [-8.355, -6.323, -5.906], [-8.341, -2.019, -5.883], [-4.183, -2.079, -5.92], [-6.262, -2.087, -4.428], [-2.087, -2.087, -4.428], [-6.262, -6.262, -4.428], [-10.436, -6.262, -4.428], [-10.436, -8.349, -2.952], [-6.262, -8.349, -2.952], [-6.262, -4.174, -2.952], [-2.087, -4.174, -2.952], [-4.174, -4.174, -1.476], [-8.349, -4.174, -1.476], [0.0, 0.0, -1.476], [-4.174, 0.0, -1.476], [-4.174, -2.087, 0.0], [-8.349, -2.087, 0.0], [-4.174, -6.262, 0.0], [-8.349, -6.262, 0.0], [-10.436, -6.262, 1.476], [-6.262, -6.262, 1.476], [-6.262, -2.087, 1.476], [-2.087, -2.087, 1.476], [-2.087, -4.174, 2.952], [-6.262, -4.174, 2.952], [-10.436, -8.349, 2.952], [-6.262, -8.349, 2.952], [-4.174, 0.0, 4.428], [0.0, 0.0, 4.428], [-4.174, -4.174, 4.428], [-8.349, -4.174, 4.428], [-8.354, -6.261, 5.926], [-4.185, -6.278, 5.924], [-4.136, -2.081, 5.869], [-8.373, -2.08, 5.917], [-2.112, -2.095, 7.422], [-6.224, -2.112, 7.293], [-10.448, -6.217, 7.408], [-6.269, -6.263, 7.422], [-6.248, -4.147, 8.815], [-2.25, -4.162, 8.907], [-6.065, -0.034, 8.817], [-6.281, -8.33, 8.962], [-8.151, -0.639, 10.03], [-8.406, -3.881, 10.186], [-4.252, -0.594, 10.58], [-4.312, -3.882, 10.605], [-6.091, -8.014, 11.239], [-6.895, -6.094, 11.803], [-8.289, -2.136, 12.024], [-10.882, -5.684, 12.064], [-8.947, -6.719, 12.301], [-6.552, -3.972, 12.302], [-2.283, -2.072, 12.363], [-4.761, -5.908, 12.394], [-4.81, -2.165, 12.576], [-9.237, -4.29, 12.652], [-0.632, -0.258, 12.89], [-5.404, -0.16, 13.223], [-7.154, -8.326, 13.603], [-11.376, -7.222, 13.626], [-7.087, -1.356, 13.838], [-3.094, -4.665, 13.867], [-7.179, -5.82, 13.898], [-3.258, -2.483, 14.204], [-7.478, -3.594, 14.212], [-9.285, -2.396, 14.58], [-5.204, -3.647, 14.666], [-9.1, -7.171, 14.902], [-4.936, -6.006, 14.908], [-0.754, -0.005, 14.963], [-4.895, -1.253, 14.983], [-9.187, -4.814, 15.002], [-6.865, -7.176, 15.936], [-2.675, -1.201, 15.93], [-11.072, -6.018, 15.94], [-6.863, -0.027, 15.968], [-6.939, -2.416, 16.015], [-2.742, -3.613, 15.998], [-6.893, -4.804, 16.045], [-4.636, -4.809, 16.984], [-8.83, -3.591, 17.051], [-4.653, -2.444, 17.025], [-4.615, -7.179, 17.034], [-8.798, -5.998, 17.044], [-8.8, -1.227, 17.015], [-4.6, -0.024, 17.029], [-6.515, -6.0, 18.087], [-10.704, -4.818, 18.057], [-6.523, -3.608, 18.105], [-2.35, -0.024, 18.056], [-10.7, -7.192, 18.054], [-2.368, -2.405, 18.054], [-6.53, -1.219, 18.074], [-8.424, -7.175, 19.112], [-4.241, -5.995, 19.136], [-8.412, -4.799, 19.147], [-4.271, -1.233, 19.083], [-0.079, -0.029, 19.128], [-4.255, -3.638, 19.096], [-8.425, -2.415, 19.137], [-6.171, -0.032, 20.162], [-6.14, -7.186, 20.161], [-10.318, -5.998, 20.152], [-6.168, -2.42, 20.186], [-1.977, -1.222, 20.13], [-6.133, -4.804, 20.191], [-1.983, -3.608, 20.121]]}, "structure_relaxed_in_r2scan": {"lattice_angstrom": [[-8.349, 0.0, 0.0], [-4.174, -8.349, 0.0], [2.699, -1.252, 36.493]], "species": ["Ni", "Ni", "Ni", "Ni", "Ni", "Ni", "Ni", "Ni", "Ni", "Ni", "Ni", "Ni", "Ni", "Ni", "P", "Ni", "Ni", "Ni", "Ni", "Ni", "Ni", "P", "P", "P", "Ni", "Ni", "P", "Ni", "Ni", "In", "In", "In", "In", "Ni", "P", "P", "P", "P", "In", "In", "In", "In", "P", "P", "P", "P", "In", "In", "In", "In", "P", "P", "P", "P", "In", "In", "In", "In", "P", "P", "P", "P", "In", "In", "In", "In", "P", "P", "P", "P", "In", "In", "In", "In", "P", "P", "P", "P", "In", "In", "In", "In", "P", "P", "P", "P", "In", "In", "In", "In", "Ni", "P", "Ni", "P", "Ni", "Ni", "Ni", "Ni", "Ni", "Ni", "P", "P", "Ni", "Ni", "Ni", "Ni", "Ni", "P", "P", "Ni", "Ni", "Ni", "Ni", "Ni", "Ni", "Ni", "Ni", "Ni", "Ni", "Ni", "Ni", "Ni", "Ni", "Ni", "Ni", "Ni", "Ni", "Ni", "Ni", "Ni", "Ni", "Ni", "Ni", "Ni", "Ni", "Ni", "Ni", "Ni", "Ni", "Ni", "Ni", "Ni", "Ni", "Ni", "Ni", "Ni", "Ni", "Ni", "Ni", "Ni", "Ni"], "cartesian_positions_angstrom": [[-10.779, -7.106, -15.304], [-6.619, -1.196, -15.289], [-6.573, -8.316, -15.228], [-6.561, -5.927, -15.227], [-2.392, -2.353, -15.216], [-2.363, -4.74, -15.206], [-6.548, -3.546, -15.201], [-4.306, -3.487, -14.238], [-4.316, -5.885, -14.222], [-8.456, -4.781, -14.182], [-4.376, -1.14, -14.197], [-8.514, -7.125, -14.198], [-4.284, -8.312, -14.154], [-8.494, -2.385, -14.154], [-10.4, -8.336, -13.509], [-6.166, -7.116, -13.054], [-2.016, -1.21, -13.041], [-10.481, -6.102, -13.035], [-6.102, -4.715, -12.966], [-1.91, -3.612, -12.961], [-6.37, -2.214, -12.927], [-3.858, -4.438, -12.351], [-7.882, -8.288, -12.382], [-8.0, -3.697, -12.316], [-3.988, -2.26, -12.067], [-8.177, -6.041, -12.027], [-0.479, -0.153, -12.002], [-4.198, -6.414, -11.716], [-6.776, -0.051, -11.398], [-2.066, -2.098, -10.428], [-10.223, -6.124, -10.384], [-5.83, -2.251, -10.351], [-6.32, -6.276, -10.307], [-8.385, -4.162, -10.219], [-6.284, -0.017, -8.991], [-10.334, -4.118, -8.815], [-6.346, -4.184, -8.822], [-2.108, -0.04, -8.849], [0.01, 0.009, -7.462], [-4.214, -0.033, -7.449], [-8.35, -4.155, -7.218], [-4.178, -4.18, -7.379], [-4.165, -6.28, -5.924], [-8.354, -6.318, -5.9], [-8.342, -2.019, -5.881], [-4.181, -2.084, -5.91], [-6.262, -2.087, -4.428], [-2.087, -2.087, -4.428], [-6.262, -6.262, -4.428], [-10.436, -6.262, -4.428], [-10.436, -8.349, -2.952], [-6.262, -8.349, -2.952], [-6.262, -4.174, -2.952], [-2.087, -4.174, -2.952], [-4.174, -4.174, -1.476], [-8.349, -4.174, -1.476], [0.0, 0.0, -1.476], [-4.174, 0.0, -1.476], [-4.174, -2.087, 0.0], [-8.349, -2.087, 0.0], [-4.174, -6.262, 0.0], [-8.349, -6.262, 0.0], [-10.436, -6.262, 1.476], [-6.262, -6.262, 1.476], [-6.262, -2.087, 1.476], [-2.087, -2.087, 1.476], [-2.087, -4.174, 2.952], [-6.262, -4.174, 2.952], [-10.436, -8.349, 2.952], [-6.262, -8.349, 2.952], [-4.174, 0.0, 4.428], [0.0, 0.0, 4.428], [-4.174, -4.174, 4.428], [-8.349, -4.174, 4.428], [-8.357, -6.26, 5.921], [-4.171, -6.279, 5.916], [-4.131, -2.081, 5.868], [-8.373, -2.08, 5.91], [-2.107, -2.106, 7.426], [-6.225, -2.106, 7.29], [-10.444, -6.218, 7.421], [-6.26, -6.271, 7.4], [-6.218, -4.156, 8.791], [-2.226, -4.156, 8.929], [-6.059, -0.041, 8.835], [-6.265, -8.34, 8.942], [-8.158, -0.611, 10.055], [-8.356, -3.91, 10.184], [-4.225, -0.626, 10.578], [-4.302, -3.891, 10.6], [-6.1, -7.998, 11.214], [-6.918, -6.105, 11.804], [-8.206, -2.175, 12.022], [-10.902, -5.705, 12.055], [-8.975, -6.733, 12.259], [-6.491, -4.014, 12.292], [-2.249, -2.064, 12.302], [-4.765, -5.945, 12.37], [-4.818, -2.169, 12.567], [-9.251, -4.305, 12.629], [-0.698, -0.344, 12.874], [-5.412, -0.158, 13.204], [-7.177, -8.35, 13.603], [-11.382, -7.228, 13.63], [-7.091, -1.33, 13.871], [-3.126, -4.666, 13.854], [-7.202, -5.826, 13.903], [-3.224, -2.471, 14.159], [-7.492, -3.581, 14.148], [-9.288, -2.37, 14.564], [-5.225, -3.623, 14.659], [-9.103, -7.16, 14.903], [-4.947, -5.983, 14.913], [-0.736, 0.019, 14.954], [-4.871, -1.244, 14.976], [-9.202, -4.798, 14.997], [-6.858, -7.172, 15.947], [-2.66, -1.195, 15.955], [-11.079, -6.007, 15.95], [-6.864, -0.026, 15.993], [-6.937, -2.416, 16.023], [-2.756, -3.602, 15.994], [-6.912, -4.797, 16.048], [-4.645, -4.794, 17.001], [-8.833, -3.585, 17.051], [-4.655, -2.427, 17.043], [-4.621, -7.175, 17.048], [-8.803, -5.992, 17.048], [-8.792, -1.216, 17.035], [-4.602, -0.017, 17.038], [-6.521, -5.989, 18.101], [-10.711, -4.804, 18.077], [-6.524, -3.602, 18.117], [-2.343, -0.019, 18.073], [-10.696, -7.174, 18.07], [-2.362, -2.402, 18.072], [-6.53, -1.215, 18.096], [-8.424, -7.172, 19.133], [-4.248, -5.985, 19.155], [-8.419, -4.798, 19.163], [-4.261, -1.222, 19.105], [-0.072, -0.02, 19.157], [-4.254, -3.624, 19.13], [-8.424, -2.41, 19.161], [-6.163, -0.02, 20.184], [-6.146, -7.177, 20.181], [-10.317, -5.984, 20.192], [-6.163, -2.41, 20.204], [-1.978, -1.214, 20.161], [-6.141, -4.797, 20.214], [-1.982, -3.599, 20.154]]}}, {"contact_face": "(311)", "contact_strains_percent": [2.4, 1.8], "area_angstrom2": 104.6, "formula": "In48Ni115P55", "electron_barrier_eV": 0.16, "hole_barrier_eV": 1.18, "interface_energy_J_per_m2": 0.02, "rough_electron_barriers_at_the_semiconductors_upper_and_lower_faces_from_the_field_in_its_middle_eV": [-0.07, 0.39], "depth_of_the_deepest_atom_whose_bonding_differs_from_the_bulks_angstrom": 4.5, "k_mesh": [4, 2, 1], "largest_force_eV_per_angstrom": 0.075, "relaxation_settled": true, "thickest_mixed_layer_angstrom": 3.5, "contact_atoms": 115, "contact_atoms_over_3.6_angstrom_from_the_semiconductors": 48, "structure_from_the_learned_potential": {"lattice_angstrom": [[8.349, 0.0, 0.0], [0.0, 12.523, 0.0], [2.157, -3.963, 35.382]], "species": ["Ni", "Ni", "Ni", "Ni", "Ni", "Ni", "Ni", "Ni", "Ni", "Ni", "Ni", "Ni", "Ni", "Ni", "Ni", "Ni", "Ni", "Ni", "Ni", "Ni", "P", "Ni", "Ni", "Ni", "Ni", "Ni", "Ni", "Ni", "Ni", "Ni", "Ni", "P", "P", "P", "P", "P", "Ni", "Ni", "Ni", "P", "Ni", "Ni", "Ni", "Ni", "In", "In", "Ni", "In", "In", "In", "In", "Ni", "P", "P", "P", "P", "P", "P", "In", "In", "In", "In", "In", "In", "P", "P", "P", "P", "P", "P", "In", "In", "In", "In", "In", "In", "P", "P", "P", "P", "P", "P", "In", "In", "In", "In", "In", "In", "P", "P", "P", "P", "P", "P", "In", "In", "In", "In", "In", "In", "P", "P", "P", "P", "P", "P", "In", "In", "In", "In", "In", "In", "P", "P", "P", "P", "P", "P", "In", "In", "In", "In", "In", "In", "P", "P", "P", "P", "P", "P", "Ni", "Ni", "In", "In", "In", "In", "In", "In", "Ni", "Ni", "Ni", "P", "Ni", "P", "P", "P", "P", "P", "Ni", "Ni", "Ni", "Ni", "Ni", "Ni", "Ni", "Ni", "Ni", "Ni", "Ni", "Ni", "Ni", "Ni", "Ni", "Ni", "Ni", "Ni", "Ni", "Ni", "Ni", "Ni", "Ni", "Ni", "Ni", "Ni", "Ni", "Ni", "Ni", "Ni", "Ni", "Ni", "Ni", "Ni", "Ni", "Ni", "Ni", "Ni", "Ni", "Ni", "Ni", "Ni", "Ni", "Ni", "Ni", "Ni", "Ni", "Ni", "Ni", "Ni", "Ni", "Ni", "Ni", "Ni", "Ni", "Ni", "Ni", "Ni", "Ni", "Ni", "Ni", "Ni", "Ni", "Ni", "Ni", "Ni", "Ni", "Ni", "Ni", "Ni"], "cartesian_positions_angstrom": [[2.535, 5.062, -15.629], [2.488, 0.092, -15.334], [6.7, 3.859, -15.341], [2.456, 10.134, -15.307], [6.69, 6.343, -15.356], [6.617, 8.838, -15.35], [6.639, 11.348, -15.326], [6.642, 1.35, -15.302], [2.436, 7.623, -15.304], [2.482, 2.574, -15.283], [0.148, 0.071, -14.416], [4.378, 6.401, -14.439], [0.177, 7.598, -14.371], [0.125, 10.096, -14.351], [4.341, 8.909, -14.371], [0.171, 2.554, -14.322], [4.425, 11.355, -14.337], [4.402, 1.284, -14.301], [0.566, 5.175, -14.262], [4.379, 3.758, -14.255], [2.852, 5.11, -13.594], [6.259, 5.151, -13.295], [1.988, 11.402, -13.217], [2.002, 1.213, -13.175], [6.303, 10.025, -13.212], [6.275, 2.612, -13.133], [6.393, 0.069, -13.123], [6.087, 7.584, -13.132], [1.933, 9.109, -13.093], [2.022, 6.839, -12.859], [1.889, 3.478, -12.756], [8.067, 4.01, -12.724], [3.815, 12.481, -12.58], [8.036, 8.533, -12.548], [3.899, 8.143, -12.439], [0.232, 0.056, -12.286], [4.04, 10.283, -12.156], [8.094, 6.353, -12.159], [4.037, 2.058, -11.998], [4.806, 4.011, -12.032], [4.222, 6.081, -11.959], [-0.013, 10.522, -11.862], [8.304, 2.076, -11.763], [6.794, 4.217, -11.011], [6.078, 10.36, -10.574], [2.104, 10.21, -10.475], [4.136, 12.407, -10.412], [6.118, 1.843, -10.383], [1.788, 6.2, -10.406], [2.094, 2.202, -10.354], [6.266, 6.591, -10.377], [0.037, 12.5, -10.078], [2.169, 12.458, -9.096], [6.251, 12.346, -8.928], [6.333, 4.145, -8.852], [2.041, 8.259, -8.84], [2.079, 4.219, -8.811], [6.204, 8.49, -8.787], [4.143, 12.519, -7.362], [4.212, 4.209, -7.446], [4.107, 8.328, -7.368], [0.083, 12.515, -7.386], [0.006, 4.169, -7.347], [-0.021, 8.363, -7.374], [4.177, 2.113, -5.938], [4.18, 6.248, -5.895], [4.162, 10.425, -5.905], [0.01, 2.062, -5.909], [-0.005, 6.273, -5.892], [0.007, 10.446, -5.906], [6.262, 10.436, -4.428], [6.262, 2.087, -4.428], [6.262, 6.262, -4.428], [2.087, 10.436, -4.428], [2.087, 2.087, -4.428], [2.087, 6.262, -4.428], [6.262, 0.0, -2.952], [6.262, 4.174, -2.952], [6.262, 8.349, -2.952], [2.087, 0.0, -2.952], [2.087, 4.174, -2.952], [2.087, 8.349, -2.952], [0.0, 8.349, -1.476], [0.0, 12.524, -1.476], [0.0, 4.174, -1.476], [4.174, 8.349, -1.476], [4.174, 12.524, -1.476], [4.174, 4.174, -1.476], [0.0, 10.436, 0.0], [0.0, 2.087, 0.0], [0.0, 6.262, 0.0], [4.174, 10.436, 0.0], [4.174, 2.087, 0.0], [4.174, 6.262, 0.0], [2.087, 6.262, 1.476], [2.087, 10.436, 1.476], [2.087, 2.087, 1.476], [6.262, 6.262, 1.476], [6.262, 10.436, 1.476], [6.262, 2.087, 1.476], [2.087, 8.349, 2.952], [2.087, 0.0, 2.952], [2.087, 4.174, 2.952], [6.262, 8.349, 2.952], [6.262, 0.0, 2.952], [6.262, 4.174, 2.952], [4.174, 4.174, 4.428], [4.174, 8.349, 4.428], [4.174, 12.524, 4.428], [0.0, 4.174, 4.428], [0.0, 8.349, 4.428], [0.0, 0.0, 4.428], [4.116, 6.268, 5.946], [4.116, 10.445, 5.923], [4.121, 2.071, 5.909], [0.069, 6.267, 5.903], [0.006, 10.434, 5.927], [0.026, 2.08, 5.919], [6.23, 2.103, 7.285], [6.294, 6.31, 7.253], [6.224, 10.448, 7.321], [2.08, 2.045, 7.443], [2.051, 6.257, 7.54], [2.06, 10.412, 7.449], [6.425, 0.028, 8.732], [6.337, 4.218, 8.678], [6.183, 8.359, 8.781], [2.319, 4.136, 9.056], [2.178, 8.346, 9.076], [2.506, 12.46, 9.209], [1.947, 1.975, 10.076], [1.83, 10.478, 10.102], [8.252, 3.772, 10.235], [0.055, 0.104, 10.27], [7.961, 8.688, 10.462], [4.63, 4.594, 10.513], [4.419, 7.778, 10.515], [4.76, 12.444, 10.594], [1.941, 8.261, 11.298], [2.192, 4.211, 11.304], [2.317, 12.448, 11.666], [1.793, 6.231, 11.98], [6.515, 3.654, 12.142], [2.495, 10.168, 12.212], [2.58, 2.206, 12.213], [6.615, 6.01, 12.344], [6.618, 1.461, 12.447], [6.567, 10.955, 12.348], [0.297, 2.365, 12.412], [4.035, 6.171, 12.586], [0.09, 9.906, 12.64], [8.296, 7.385, 12.712], [0.151, 4.921, 12.721], [8.206, 12.426, 12.747], [4.342, 11.154, 12.803], [4.37, 1.147, 12.826], [4.064, 8.695, 12.85], [4.162, 3.618, 12.887], [5.956, 7.392, 13.864], [1.829, 8.652, 13.854], [1.908, 3.632, 13.866], [1.885, 1.096, 13.904], [1.837, 11.22, 13.913], [6.078, 12.412, 13.991], [6.005, 9.759, 13.967], [5.936, 4.927, 14.054], [1.896, 6.157, 14.056], [5.979, 2.468, 14.176], [7.955, 3.662, 14.829], [7.906, 8.625, 14.87], [3.735, 7.409, 14.906], [7.965, 1.171, 14.864], [7.927, 11.108, 14.876], [7.901, 6.162, 14.896], [3.713, 4.906, 14.943], [3.745, 12.405, 14.944], [3.711, 9.903, 14.935], [3.72, 2.385, 14.997], [1.393, 9.897, 15.945], [5.565, 8.621, 16.001], [1.401, 12.404, 15.973], [5.572, 11.098, 15.95], [1.414, 2.391, 15.941], [5.564, 1.117, 16.037], [1.378, 4.876, 15.977], [5.541, 3.72, 16.073], [1.382, 7.434, 15.985], [5.553, 6.187, 16.017], [3.243, 11.14, 16.959], [7.437, 9.892, 16.94], [3.268, 1.116, 16.992], [7.451, 12.386, 16.901], [3.236, 3.665, 16.982], [7.442, 2.401, 16.896], [3.235, 6.159, 16.958], [7.443, 4.908, 16.918], [3.257, 8.647, 16.96], [7.444, 7.415, 16.944], [5.142, 12.304, 17.934], [0.921, 11.141, 18.012], [5.12, 2.456, 17.973], [0.936, 1.135, 17.983], [5.08, 4.938, 18.061], [0.922, 3.638, 17.992], [5.095, 7.408, 18.04], [0.919, 6.15, 18.009], [5.108, 9.886, 18.026], [0.935, 8.662, 18.022], [7.016, 1.113, 18.936], [2.78, 12.381, 19.001], [6.971, 3.66, 18.945], [2.773, 2.389, 18.971], [6.964, 6.163, 18.965], [2.772, 4.903, 19.0], [6.978, 8.656, 18.994], [2.792, 7.388, 18.986], [6.978, 11.147, 19.012], [2.804, 9.91, 18.99]]}, "structure_relaxed_in_r2scan": {"lattice_angstrom": [[8.349, 0.0, 0.0], [0.0, 12.523, 0.0], [2.242, -3.957, 35.477]], "species": ["Ni", "Ni", "Ni", "Ni", "Ni", "Ni", "Ni", "Ni", "Ni", "Ni", "Ni", "Ni", "Ni", "Ni", "Ni", "Ni", "Ni", "Ni", "Ni", "Ni", "P", "Ni", "Ni", "Ni", "Ni", "Ni", "Ni", "Ni", "Ni", "Ni", "Ni", "P", "P", "P", "P", "P", "Ni", "Ni", "Ni", "P", "Ni", "Ni", "Ni", "Ni", "In", "In", "Ni", "In", "In", "In", "In", "Ni", "P", "P", "P", "P", "P", "P", "In", "In", "In", "In", "In", "In", "P", "P", "P", "P", "P", "P", "In", "In", "In", "In", "In", "In", "P", "P", "P", "P", "P", "P", "In", "In", "In", "In", "In", "In", "P", "P", "P", "P", "P", "P", "In", "In", "In", "In", "In", "In", "P", "P", "P", "P", "P", "P", "In", "In", "In", "In", "In", "In", "P", "P", "P", "P", "P", "P", "In", "In", "In", "In", "In", "In", "P", "P", "P", "P", "P", "P", "Ni", "Ni", "In", "In", "In", "In", "In", "In", "Ni", "Ni", "Ni", "P", "Ni", "P", "P", "P", "P", "P", "Ni", "Ni", "Ni", "Ni", "Ni", "Ni", "Ni", "Ni", "Ni", "Ni", "Ni", "Ni", "Ni", "Ni", "Ni", "Ni", "Ni", "Ni", "Ni", "Ni", "Ni", "Ni", "Ni", "Ni", "Ni", "Ni", "Ni", "Ni", "Ni", "Ni", "Ni", "Ni", "Ni", "Ni", "Ni", "Ni", "Ni", "Ni", "Ni", "Ni", "Ni", "Ni", "Ni", "Ni", "Ni", "Ni", "Ni", "Ni", "Ni", "Ni", "Ni", "Ni", "Ni", "Ni", "Ni", "Ni", "Ni", "Ni", "Ni", "Ni", "Ni", "Ni", "Ni", "Ni", "Ni", "Ni", "Ni", "Ni", "Ni", "Ni"], "cartesian_positions_angstrom": [[2.534, 5.084, -15.618], [2.471, 0.087, -15.372], [6.692, 3.845, -15.375], [2.457, 10.126, -15.345], [6.685, 6.336, -15.394], [6.612, 8.844, -15.374], [6.64, 11.347, -15.366], [6.637, 1.344, -15.342], [2.431, 7.637, -15.34], [2.472, 2.567, -15.325], [0.159, 0.061, -14.437], [4.369, 6.398, -14.424], [0.18, 7.597, -14.378], [0.145, 10.1, -14.388], [4.35, 8.905, -14.386], [0.171, 2.541, -14.35], [4.427, 11.353, -14.37], [4.403, 1.286, -14.343], [0.533, 5.158, -14.275], [4.391, 3.759, -14.286], [2.858, 5.071, -13.56], [6.277, 5.145, -13.315], [2.003, 11.399, -13.231], [2.005, 1.196, -13.202], [6.32, 10.044, -13.246], [6.281, 2.611, -13.146], [6.386, 0.07, -13.168], [6.148, 7.585, -13.19], [1.937, 9.106, -13.107], [2.077, 6.827, -12.871], [1.856, 3.445, -12.76], [8.065, 4.014, -12.695], [3.842, 12.473, -12.568], [8.086, 8.504, -12.504], [3.93, 8.127, -12.431], [0.221, 0.06, -12.288], [4.034, 10.274, -12.179], [8.106, 6.336, -12.126], [4.027, 2.06, -12.034], [4.806, 4.002, -12.039], [4.306, 6.09, -11.932], [0.001, 10.515, -11.878], [8.288, 2.072, -11.746], [6.763, 4.247, -11.0], [6.078, 10.368, -10.594], [2.119, 10.258, -10.47], [4.128, 12.411, -10.38], [6.088, 1.861, -10.378], [1.808, 6.222, -10.406], [2.107, 2.193, -10.362], [6.313, 6.598, -10.319], [0.028, 12.502, -10.046], [2.155, 12.477, -9.064], [6.238, 12.346, -8.94], [6.3, 4.123, -8.83], [2.049, 8.287, -8.849], [2.072, 4.219, -8.822], [6.209, 8.521, -8.777], [4.143, 12.523, -7.355], [4.189, 4.216, -7.435], [4.105, 8.331, -7.372], [0.071, 12.516, -7.382], [0.003, 4.166, -7.364], [-0.008, 8.365, -7.382], [4.175, 2.118, -5.922], [4.177, 6.257, -5.885], [4.164, 10.428, -5.895], [0.007, 2.068, -5.9], [-0.007, 6.27, -5.893], [0.004, 10.445, -5.896], [6.262, 10.436, -4.428], [6.262, 2.087, -4.428], [6.262, 6.262, -4.428], [2.087, 10.436, -4.428], [2.087, 2.087, -4.428], [2.087, 6.262, -4.428], [6.262, 0.0, -2.952], [6.262, 4.174, -2.952], [6.262, 8.349, -2.952], [2.087, 0.0, -2.952], [2.087, 4.174, -2.952], [2.087, 8.349, -2.952], [0.0, 8.349, -1.476], [0.0, 12.524, -1.476], [0.0, 4.174, -1.476], [4.174, 8.349, -1.476], [4.174, 12.524, -1.476], [4.174, 4.174, -1.476], [0.0, 10.436, 0.0], [0.0, 2.087, 0.0], [0.0, 6.262, 0.0], [4.174, 10.436, 0.0], [4.174, 2.087, 0.0], [4.174, 6.262, 0.0], [2.087, 6.262, 1.476], [2.087, 10.436, 1.476], [2.087, 2.087, 1.476], [6.262, 6.262, 1.476], [6.262, 10.436, 1.476], [6.262, 2.087, 1.476], [2.087, 8.349, 2.952], [2.087, 0.0, 2.952], [2.087, 4.174, 2.952], [6.262, 8.349, 2.952], [6.262, 0.0, 2.952], [6.262, 4.174, 2.952], [4.174, 4.174, 4.428], [4.174, 8.349, 4.428], [4.174, 12.524, 4.428], [0.0, 4.174, 4.428], [0.0, 8.349, 4.428], [0.0, 0.0, 4.428], [4.13, 6.268, 5.935], [4.13, 10.445, 5.905], [4.118, 2.073, 5.893], [0.078, 6.266, 5.896], [0.004, 10.436, 5.912], [0.014, 2.081, 5.906], [6.22, 2.108, 7.291], [6.309, 6.312, 7.269], [6.228, 10.441, 7.33], [2.074, 2.044, 7.413], [2.071, 6.25, 7.531], [2.072, 10.404, 7.409], [6.423, 0.026, 8.735], [6.31, 4.207, 8.693], [6.168, 8.367, 8.796], [2.307, 4.115, 9.024], [2.113, 8.353, 9.046], [2.505, 12.458, 9.156], [1.979, 1.96, 10.016], [1.88, 10.482, 10.019], [8.241, 3.732, 10.215], [0.067, 0.109, 10.269], [7.953, 8.702, 10.476], [4.59, 4.651, 10.506], [4.378, 7.712, 10.486], [4.748, 12.453, 10.594], [1.945, 8.263, 11.27], [2.15, 4.206, 11.268], [2.31, 12.442, 11.635], [1.777, 6.226, 11.968], [6.482, 3.663, 12.097], [2.459, 10.168, 12.194], [2.531, 2.221, 12.204], [6.624, 6.029, 12.312], [6.558, 1.458, 12.353], [6.544, 10.939, 12.275], [0.245, 2.389, 12.47], [3.976, 6.178, 12.635], [0.058, 9.896, 12.688], [8.305, 7.39, 12.722], [0.126, 4.918, 12.728], [8.144, 12.426, 12.74], [4.309, 11.152, 12.79], [4.314, 1.152, 12.821], [4.044, 8.688, 12.843], [4.122, 3.635, 12.874], [5.939, 7.403, 13.875], [1.818, 8.645, 13.882], [1.876, 3.64, 13.902], [1.846, 1.096, 13.91], [1.822, 11.223, 13.917], [6.053, 12.413, 13.99], [6.001, 9.796, 13.966], [5.923, 4.912, 14.034], [1.853, 6.155, 14.06], [5.97, 2.45, 14.128], [7.922, 3.65, 14.867], [7.887, 8.637, 14.896], [3.71, 7.409, 14.924], [7.939, 1.163, 14.905], [7.923, 11.129, 14.909], [7.886, 6.157, 14.91], [3.697, 4.906, 14.957], [3.729, 12.407, 14.949], [3.721, 9.906, 14.942], [3.718, 2.385, 14.991], [1.398, 9.901, 15.953], [5.56, 8.628, 16.009], [1.397, 12.409, 15.993], [5.572, 11.118, 15.973], [1.404, 2.388, 15.957], [5.563, 1.129, 16.04], [1.371, 4.877, 16.001], [5.54, 3.698, 16.063], [1.373, 7.428, 16.004], [5.542, 6.176, 16.007], [3.264, 11.147, 16.983], [7.448, 9.892, 16.973], [3.281, 1.11, 17.013], [7.467, 12.393, 16.953], [3.252, 3.661, 17.003], [7.455, 2.404, 16.956], [3.242, 6.158, 16.993], [7.45, 4.903, 16.953], [3.272, 8.652, 16.985], [7.443, 7.415, 16.964], [5.181, 12.335, 17.992], [0.966, 11.138, 18.047], [5.154, 2.45, 18.019], [0.989, 1.136, 18.035], [5.124, 4.935, 18.084], [0.968, 3.635, 18.042], [5.131, 7.4, 18.072], [0.952, 6.151, 18.053], [5.146, 9.896, 18.062], [0.967, 8.666, 18.05], [7.076, 1.127, 19.005], [2.86, 12.375, 19.063], [7.023, 3.661, 19.024], [2.847, 2.392, 19.034], [7.026, 6.158, 19.015], [2.827, 4.902, 19.056], [7.03, 8.653, 19.048], [2.848, 7.395, 19.033], [7.037, 11.15, 19.055], [2.854, 9.908, 19.042]]}}, {"contact_face": "(111)", "contact_strains_percent": [5.3, -5.2], "area_angstrom2": 104.6, "formula": "In48Ni130P56", "electron_barrier_eV": 0.32, "hole_barrier_eV": 1.01, "interface_energy_J_per_m2": -0.27, "rough_electron_barriers_at_the_semiconductors_upper_and_lower_faces_from_the_field_in_its_middle_eV": [0.39, 0.26], "k_mesh": [4, 2, 1], "largest_force_eV_per_angstrom": 0.045, "relaxation_settled": true, "thickest_mixed_layer_angstrom": 2.2, "contact_atoms": 130, "contact_atoms_over_3.6_angstrom_from_the_semiconductors": 60, "structure_from_the_learned_potential": {"lattice_angstrom": [[4.174, 8.349, 0.0], [-8.349, 8.349, 0.0], [1.817, -1.771, 37.309]], "species": ["Ni", "Ni", "Ni", "Ni", "Ni", "Ni", "Ni", "Ni", "Ni", "Ni", "Ni", "Ni", "Ni", "Ni", "Ni", "Ni", "Ni", "Ni", "Ni", "Ni", "P", "P", "P", "P", "P", "P", "P", "P", "Ni", "Ni", "Ni", "Ni", "Ni", "Ni", "Ni", "Ni", "Ni", "Ni", "Ni", "Ni", "Ni", "Ni", "Ni", "In", "In", "In", "In", "In", "In", "P", "P", "P", "P", "P", "P", "In", "In", "In", "In", "In", "In", "P", "P", "P", "P", "P", "P", "In", "In", "In", "In", "In", "In", "P", "P", "P", "P", "P", "P", "In", "In", "In", "In", "In", "In", "P", "P", "P", "P", "P", "P", "In", "In", "In", "In", "In", "In", "P", "P", "P", "P", "P", "P", "In", "In", "In", "In", "In", "In", "P", "P", "P", "P", "P", "P", "In", "In", "In", "In", "In", "In", "P", "P", "P", "P", "P", "P", "In", "In", "In", "In", "In", "Ni", "In", "Ni", "Ni", "Ni", "Ni", "Ni", "Ni", "Ni", "Ni", "Ni", "Ni", "Ni", "Ni", "Ni", "P", "Ni", "P", "P", "P", "P", "P", "Ni", "Ni", "Ni", "Ni", "Ni", "Ni", "Ni", "Ni", "Ni", "Ni", "Ni", "Ni", "Ni", "Ni", "Ni", "Ni", "Ni", "Ni", "Ni", "Ni", "Ni", "Ni", "Ni", "Ni", "Ni", "Ni", "Ni", "Ni", "Ni", "Ni", "Ni", "Ni", "Ni", "Ni", "Ni", "Ni", "Ni", "Ni", "Ni", "Ni", "Ni", "Ni", "Ni", "Ni", "Ni", "Ni", "Ni", "Ni", "Ni", "Ni", "Ni", "Ni", "Ni", "Ni", "Ni", "Ni", "Ni", "Ni", "Ni", "Ni", "Ni", "Ni", "Ni", "Ni", "Ni", "Ni", "Ni", "Ni", "Ni", "Ni", "Ni", "Ni", "Ni", "Ni", "Ni", "Ni", "Ni", "Ni", "Ni", "Ni"], "cartesian_positions_angstrom": [[-0.599, 8.495, -14.916], [-5.256, 6.794, -14.938], [-1.646, 12.619, -14.917], [1.077, 6.848, -14.876], [-6.274, 11.02, -14.889], [-0.229, 1.856, -14.875], [1.683, 9.297, -14.858], [0.042, 10.985, -14.839], [2.733, 5.166, -14.827], [0.432, 4.396, -14.835], [-3.355, 14.278, -14.842], [-2.94, 7.69, -14.847], [-6.873, 8.54, -14.871], [-2.312, 10.136, -14.854], [-1.27, 6.045, -14.806], [-4.582, 9.324, -14.802], [-3.549, 5.145, -14.764], [-3.963, 11.799, -14.727], [3.398, 7.64, -14.554], [-1.835, 3.548, -14.348], [-5.784, 12.144, -13.099], [1.612, 7.96, -13.07], [-1.656, 8.947, -13.103], [-2.76, 12.993, -13.108], [-4.681, 7.617, -13.072], [0.456, 0.828, -13.017], [0.53, 11.971, -12.967], [-0.679, 5.042, -12.964], [-1.481, 1.706, -12.748], [-1.552, 11.202, -12.715], [-5.857, 9.723, -12.766], [-6.787, 7.164, -12.814], [-2.757, 6.561, -12.753], [-0.411, 7.237, -12.662], [1.413, 5.646, -12.686], [0.541, 3.125, -12.7], [-4.952, 5.38, -12.685], [0.336, 9.7, -12.621], [-4.507, 13.862, -12.364], [-4.014, 11.387, -12.219], [-3.507, 9.119, -12.168], [3.409, 7.75, -11.966], [-2.035, 4.083, -11.568], [-2.622, 14.662, -10.438], [-2.086, 6.542, -10.391], [2.311, 6.069, -10.284], [1.986, 10.095, -10.383], [-2.349, 10.577, -10.301], [-5.733, 10.378, -10.348], [-2.076, 4.162, -9.121], [2.072, 8.188, -8.767], [-2.138, 12.657, -8.869], [-6.248, 8.326, -8.876], [-2.06, 8.476, -8.783], [-6.228, 12.383, -8.809], [0.043, 0.035, -7.362], [-0.056, 4.141, -7.48], [-0.0, 8.349, -7.281], [0.038, 12.556, -7.516], [-4.196, 8.312, -7.355], [-4.163, 12.529, -7.3], [-0.014, 2.114, -5.912], [-0.012, 6.202, -5.922], [0.008, 10.502, -5.934], [-4.158, 6.221, -5.919], [-4.171, 10.411, -5.893], [-4.172, 14.639, -5.889], [-6.262, 6.262, -4.428], [-6.262, 10.436, -4.428], [2.087, 6.262, -4.428], [-2.087, 2.087, -4.428], [-2.087, 6.262, -4.428], [-2.087, 10.436, -4.428], [-6.262, 8.349, -2.952], [2.087, 4.174, -2.952], [2.087, 8.349, -2.952], [-2.087, 4.174, -2.952], [-2.087, 8.349, -2.952], [-2.087, 12.524, -2.952], [0.0, 12.524, -1.476], [-4.174, 8.349, -1.476], [-4.174, 12.524, -1.476], [0.0, 0.0, -1.476], [0.0, 4.174, -1.476], [0.0, 8.349, -1.476], [-4.174, 6.262, 0.0], [-4.174, 10.436, 0.0], [-4.174, 14.611, 0.0], [0.0, 2.087, 0.0], [0.0, 6.262, 0.0], [0.0, 10.436, 0.0], [-2.087, 2.087, 1.476], [-2.087, 6.262, 1.476], [-2.087, 10.436, 1.476], [-2.087, 14.611, 1.476], [-6.262, 10.436, 1.476], [2.087, 6.262, 1.476], [-2.087, 4.174, 2.952], [-2.087, 8.349, 2.952], [-2.087, 12.524, 2.952], [-6.262, 8.349, 2.952], [2.087, 4.174, 2.952], [2.087, 8.349, 2.952], [0.0, 0.0, 4.428], [0.0, 4.174, 4.428], [0.0, 8.349, 4.428], [-4.174, 4.174, 4.428], [-4.174, 8.349, 4.428], [-4.174, 12.524, 4.428], [0.041, 2.08, 5.938], [0.046, 6.245, 5.897], [-0.016, 10.426, 5.875], [-4.148, 6.28, 5.901], [-4.218, 10.442, 5.905], [-4.242, 14.616, 5.944], [-2.1, 14.678, 7.311], [-6.24, 10.453, 7.478], [2.034, 6.22, 7.512], [-2.1, 2.034, 7.328], [-2.028, 6.256, 7.348], [-2.121, 10.422, 7.323], [-1.917, 12.558, 8.697], [-2.149, 4.132, 8.76], [-2.074, 8.348, 8.794], [1.977, 8.366, 8.898], [-6.211, 8.357, 8.991], [-6.21, 12.477, 9.096], [-3.807, 12.923, 10.274], [-0.315, 3.542, 10.373], [-4.045, 7.803, 10.353], [4.054, 8.18, 10.382], [-0.112, 8.623, 10.462], [-6.588, 10.067, 10.518], [-4.148, 4.2, 10.433], [-6.21, 12.436, 11.36], [-0.336, 10.673, 12.19], [-3.948, 6.046, 12.259], [-2.092, 8.088, 12.282], [-3.972, 14.387, 12.349], [-0.462, 2.0, 12.458], [-1.853, 12.786, 12.432], [-2.357, 3.751, 12.449], [-4.06, 11.709, 12.498], [-7.068, 8.528, 12.533], [-4.402, 9.21, 12.495], [0.26, 7.12, 12.544], [2.755, 7.938, 12.542], [-6.092, 10.575, 12.585], [0.02, 4.591, 12.656], [2.011, 5.844, 12.668], [-2.44, 10.284, 12.666], [1.531, 9.721, 12.761], [-6.0, 6.647, 12.754], [-1.72, 5.973, 12.763], [-6.011, 12.331, 13.97], [-3.885, 3.916, 14.358], [-0.316, 9.757, 14.435], [-4.968, 7.989, 14.459], [-2.69, 8.961, 14.487], [-1.992, 11.422, 14.469], [-3.642, 13.104, 14.49], [1.379, 8.188, 14.532], [3.044, 6.458, 14.518], [-0.452, 0.616, 14.555], [-6.558, 9.796, 14.551], [-3.194, 6.445, 14.518], [-7.244, 7.202, 14.539], [-0.986, 7.321, 14.562], [-5.481, 5.566, 14.56], [-1.521, 4.761, 14.584], [-2.12, 2.335, 14.571], [0.145, 3.104, 14.602], [0.772, 5.713, 14.623], [-4.329, 10.64, 14.592], [-1.775, 10.041, 16.472], [-2.395, 7.566, 16.515], [-3.026, 5.016, 16.47], [0.535, 10.896, 16.451], [-3.414, 11.744, 16.514], [-4.095, 9.21, 16.486], [-4.675, 6.708, 16.519], [-1.125, 12.534, 16.497], [-5.124, 13.373, 16.422], [-5.734, 10.948, 16.496], [-6.353, 8.36, 16.512], [-2.809, 14.198, 16.519], [1.622, 6.777, 16.554], [0.965, 4.245, 16.506], [0.358, 1.706, 16.561], [-4.455, 15.913, 16.539], [-0.073, 8.417, 16.5], [-0.71, 5.906, 16.557], [-1.304, 3.388, 16.583], [2.244, 9.253, 16.547], [-3.225, 10.333, 18.476], [-3.846, 7.842, 18.484], [-4.462, 5.321, 18.487], [-0.935, 11.142, 18.452], [-4.869, 12.042, 18.489], [-5.515, 9.524, 18.474], [-6.141, 6.969, 18.5], [-2.568, 12.837, 18.524], [1.798, 5.342, 18.477], [1.181, 2.85, 18.51], [-7.772, 8.668, 18.552], [-4.259, 14.499, 18.475], [0.14, 7.027, 18.494], [-0.49, 4.498, 18.543], [-1.089, 1.998, 18.555], [2.462, 7.879, 18.537], [-1.549, 8.672, 18.482], [-2.177, 6.153, 18.483], [-2.802, 3.644, 18.473], [0.764, 9.522, 18.481], [-4.669, 10.648, 20.452], [-5.312, 8.126, 20.439], [-5.901, 5.598, 20.525], [-2.381, 11.419, 20.487], [-6.336, 12.321, 20.47], [-6.941, 9.832, 20.517], [-7.579, 7.235, 20.516], [-4.004, 13.15, 20.516], [0.335, 5.623, 20.466], [-0.272, 3.091, 20.587], [-0.836, 0.642, 20.572], [2.649, 6.45, 20.438], [-1.335, 7.284, 20.461], [-1.961, 4.75, 20.474], [-2.558, 2.266, 20.471], [0.99, 8.142, 20.462], [-3.005, 8.952, 20.489], [-3.62, 6.461, 20.45], [-4.274, 3.899, 20.418], [-0.714, 9.766, 20.459]]}, "structure_relaxed_in_r2scan": {"lattice_angstrom": [[4.174, 8.349, 0.0], [-8.349, 8.349, 0.0], [1.899, -1.786, 37.361]], "species": ["Ni", "Ni", "Ni", "Ni", "Ni", "Ni", "Ni", "Ni", "Ni", "Ni", "Ni", "Ni", "Ni", "Ni", "Ni", "Ni", "Ni", "Ni", "Ni", "Ni", "P", "P", "P", "P", "P", "P", "P", "P", "Ni", "Ni", "Ni", "Ni", "Ni", "Ni", "Ni", "Ni", "Ni", "Ni", "Ni", "Ni", "Ni", "Ni", "Ni", "In", "In", "In", "In", "In", "In", "P", "P", "P", "P", "P", "P", "In", "In", "In", "In", "In", "In", "P", "P", "P", "P", "P", "P", "In", "In", "In", "In", "In", "In", "P", "P", "P", "P", "P", "P", "In", "In", "In", "In", "In", "In", "P", "P", "P", "P", "P", "P", "In", "In", "In", "In", "In", "In", "P", "P", "P", "P", "P", "P", "In", "In", "In", "In", "In", "In", "P", "P", "P", "P", "P", "P", "In", "In", "In", "In", "In", "In", "P", "P", "P", "P", "P", "P", "In", "In", "In", "In", "In", "Ni", "In", "Ni", "Ni", "Ni", "Ni", "Ni", "Ni", "Ni", "Ni", "Ni", "Ni", "Ni", "Ni", "Ni", "P", "Ni", "P", "P", "P", "P", "P", "Ni", "Ni", "Ni", "Ni", "Ni", "Ni", "Ni", "Ni", "Ni", "Ni", "Ni", "Ni", "Ni", "Ni", "Ni", "Ni", "Ni", "Ni", "Ni", "Ni", "Ni", "Ni", "Ni", "Ni", "Ni", "Ni", "Ni", "Ni", "Ni", "Ni", "Ni", "Ni", "Ni", "Ni", "Ni", "Ni", "Ni", "Ni", "Ni", "Ni", "Ni", "Ni", "Ni", "Ni", "Ni", "Ni", "Ni", "Ni", "Ni", "Ni", "Ni", "Ni", "Ni", "Ni", "Ni", "Ni", "Ni", "Ni", "Ni", "Ni", "Ni", "Ni", "Ni", "Ni", "Ni", "Ni", "Ni", "Ni", "Ni", "Ni", "Ni", "Ni", "Ni", "Ni", "Ni", "Ni", "Ni", "Ni", "Ni", "Ni"], "cartesian_positions_angstrom": [[-0.596, 8.493, -14.92], [-5.244, 6.808, -14.925], [-1.64, 12.629, -14.909], [1.074, 6.842, -14.881], [-6.277, 11.023, -14.898], [-0.22, 1.844, -14.889], [1.69, 9.297, -14.871], [0.039, 10.983, -14.843], [2.736, 5.172, -14.835], [0.43, 4.391, -14.868], [-3.351, 14.283, -14.862], [-2.931, 7.696, -14.847], [-6.862, 8.539, -14.879], [-2.306, 10.142, -14.862], [-1.268, 6.04, -14.821], [-4.571, 9.344, -14.834], [-3.54, 5.156, -14.797], [-3.958, 11.809, -14.724], [3.398, 7.65, -14.551], [-1.839, 3.535, -14.479], [-5.782, 12.137, -13.071], [1.61, 7.935, -13.033], [-1.633, 8.965, -13.076], [-2.756, 13.008, -13.068], [-4.692, 7.585, -13.007], [0.451, 0.828, -12.994], [0.575, 11.943, -12.94], [-0.709, 5.009, -12.959], [-1.489, 1.74, -12.749], [-1.534, 11.208, -12.724], [-5.853, 9.726, -12.782], [-6.791, 7.146, -12.818], [-2.752, 6.516, -12.752], [-0.432, 7.219, -12.663], [1.385, 5.624, -12.698], [0.537, 3.116, -12.723], [-4.924, 5.357, -12.682], [0.356, 9.696, -12.588], [-4.53, 13.877, -12.366], [-4.001, 11.369, -12.205], [-3.508, 9.115, -12.188], [3.42, 7.767, -11.928], [-2.049, 4.126, -11.49], [-2.618, 14.663, -10.441], [-2.008, 6.546, -10.387], [2.267, 6.089, -10.287], [1.955, 10.098, -10.374], [-2.298, 10.571, -10.317], [-5.742, 10.401, -10.362], [-2.083, 4.161, -9.093], [2.061, 8.192, -8.756], [-2.129, 12.655, -8.873], [-6.255, 8.34, -8.896], [-2.06, 8.488, -8.789], [-6.242, 12.397, -8.816], [0.043, 0.036, -7.37], [-0.06, 4.135, -7.472], [-0.007, 8.351, -7.266], [0.036, 12.568, -7.505], [-4.204, 8.317, -7.369], [-4.165, 12.529, -7.317], [-0.011, 2.109, -5.904], [-0.013, 6.2, -5.914], [0.006, 10.508, -5.924], [-4.161, 6.235, -5.912], [-4.173, 10.415, -5.894], [-4.172, 14.638, -5.891], [-6.262, 6.262, -4.428], [-6.262, 10.436, -4.428], [2.087, 6.262, -4.428], [-2.087, 2.087, -4.428], [-2.087, 6.262, -4.428], [-2.087, 10.436, -4.428], [-6.262, 8.349, -2.952], [2.087, 4.174, -2.952], [2.087, 8.349, -2.952], [-2.087, 4.174, -2.952], [-2.087, 8.349, -2.952], [-2.087, 12.524, -2.952], [0.0, 12.524, -1.476], [-4.174, 8.349, -1.476], [-4.174, 12.524, -1.476], [0.0, 0.0, -1.476], [0.0, 4.174, -1.476], [0.0, 8.349, -1.476], [-4.174, 6.262, 0.0], [-4.174, 10.436, 0.0], [-4.174, 14.611, 0.0], [0.0, 2.087, 0.0], [0.0, 6.262, 0.0], [0.0, 10.436, 0.0], [-2.087, 2.087, 1.476], [-2.087, 6.262, 1.476], [-2.087, 10.436, 1.476], [-2.087, 14.611, 1.476], [-6.262, 10.436, 1.476], [2.087, 6.262, 1.476], [-2.087, 4.174, 2.952], [-2.087, 8.349, 2.952], [-2.087, 12.524, 2.952], [-6.262, 8.349, 2.952], [2.087, 4.174, 2.952], [2.087, 8.349, 2.952], [0.0, 0.0, 4.428], [0.0, 4.174, 4.428], [0.0, 8.349, 4.428], [-4.174, 4.174, 4.428], [-4.174, 8.349, 4.428], [-4.174, 12.524, 4.428], [0.039, 2.081, 5.925], [0.046, 6.246, 5.883], [-0.012, 10.425, 5.868], [-4.149, 6.279, 5.892], [-4.212, 10.441, 5.889], [-4.24, 14.616, 5.933], [-2.099, 14.668, 7.303], [-6.232, 10.442, 7.46], [2.031, 6.223, 7.498], [-2.098, 2.025, 7.322], [-2.024, 6.239, 7.336], [-2.117, 10.424, 7.314], [-1.92, 12.554, 8.695], [-2.142, 4.12, 8.762], [-2.069, 8.338, 8.761], [1.988, 8.353, 8.897], [-6.214, 8.351, 8.977], [-6.211, 12.479, 9.049], [-3.834, 12.898, 10.245], [-0.284, 3.538, 10.346], [-4.031, 7.82, 10.325], [4.055, 8.168, 10.391], [-0.117, 8.618, 10.426], [-6.538, 10.005, 10.539], [-4.153, 4.182, 10.419], [-6.238, 12.423, 11.329], [-0.348, 10.636, 12.173], [-3.947, 6.054, 12.232], [-2.061, 8.128, 12.292], [-3.988, 14.393, 12.332], [-0.468, 2.005, 12.448], [-1.85, 12.779, 12.436], [-2.417, 3.755, 12.466], [-4.077, 11.731, 12.474], [-7.074, 8.522, 12.538], [-4.394, 9.191, 12.466], [0.248, 7.115, 12.519], [2.74, 7.938, 12.554], [-6.061, 10.588, 12.596], [-0.015, 4.592, 12.639], [1.995, 5.829, 12.638], [-2.464, 10.316, 12.646], [1.555, 9.734, 12.701], [-6.006, 6.649, 12.711], [-1.738, 5.986, 12.731], [-6.054, 12.338, 13.988], [-3.923, 3.937, 14.398], [-0.348, 9.769, 14.451], [-5.011, 8.023, 14.478], [-2.722, 8.967, 14.501], [-2.022, 11.44, 14.488], [-3.685, 13.108, 14.488], [1.338, 8.179, 14.542], [3.0, 6.457, 14.526], [-0.5, 0.621, 14.563], [-6.618, 9.818, 14.548], [-3.232, 6.47, 14.512], [-7.286, 7.213, 14.54], [-1.014, 7.342, 14.561], [-5.526, 5.588, 14.561], [-1.567, 4.77, 14.581], [-2.182, 2.336, 14.562], [0.072, 3.108, 14.6], [0.717, 5.714, 14.621], [-4.368, 10.643, 14.578], [-1.799, 10.055, 16.487], [-2.423, 7.581, 16.529], [-3.05, 5.039, 16.497], [0.503, 10.902, 16.476], [-3.448, 11.748, 16.527], [-4.121, 9.223, 16.506], [-4.699, 6.728, 16.528], [-1.157, 12.55, 16.522], [-5.156, 13.375, 16.432], [-5.762, 10.955, 16.497], [-6.395, 8.37, 16.522], [-2.832, 14.213, 16.52], [1.587, 6.774, 16.565], [0.925, 4.247, 16.518], [0.322, 1.723, 16.569], [-4.495, 15.913, 16.551], [-0.101, 8.422, 16.516], [-0.743, 5.917, 16.557], [-1.347, 3.389, 16.582], [2.21, 9.259, 16.551], [-3.207, 10.334, 18.494], [-3.827, 7.844, 18.51], [-4.438, 5.326, 18.52], [-0.915, 11.15, 18.484], [-4.856, 12.035, 18.505], [-5.499, 9.52, 18.497], [-6.126, 6.97, 18.518], [-2.557, 12.841, 18.546], [1.81, 5.334, 18.505], [1.2, 2.851, 18.524], [-7.761, 8.673, 18.56], [-4.242, 14.495, 18.486], [0.152, 7.024, 18.508], [-0.482, 4.501, 18.551], [-1.077, 1.997, 18.563], [2.471, 7.867, 18.558], [-1.527, 8.681, 18.511], [-2.153, 6.172, 18.507], [-2.783, 3.646, 18.501], [0.78, 9.517, 18.51], [-4.599, 10.642, 20.484], [-5.246, 8.114, 20.473], [-5.831, 5.6, 20.55], [-2.313, 11.412, 20.52], [-6.269, 12.312, 20.503], [-6.877, 9.819, 20.538], [-7.524, 7.225, 20.536], [-3.943, 13.146, 20.547], [0.399, 5.618, 20.495], [-0.21, 3.09, 20.596], [-0.788, 0.63, 20.588], [2.711, 6.437, 20.473], [-1.261, 7.284, 20.5], [-1.898, 4.756, 20.502], [-2.492, 2.258, 20.506], [1.054, 8.127, 20.499], [-2.938, 8.954, 20.521], [-3.547, 6.457, 20.492], [-4.204, 3.89, 20.472], [-0.637, 9.772, 20.502]]}}], "notes_on_the_results": {"notes": ["in cells 1, 2, 3 and 4 the two interfaces together are rich in the semiconductor's anions, as the search could choose among a face's endings and add atoms; a real contact with fewer to draw on could have another barrier", "at electron barriers under 0.09 eV the Fermi level is inside r²SCAN's own conduction band, whose electrons may hold the barrier up", "in all of its cells the two crystals have mixed, so the interface isn't abrupt: the barrier there is that of the mixed layer found, and not of the contact's own crystal and face, and the interface energy includes the heat of that reaction, as far as this thin cell and short search let it go", "the search could add or remove atoms at the chemical potentials given, as if from a reservoir, and the interface energy includes what that gained; had the two crystals been their only source, with pure elements left over, the same cells would give 0.14 J/m², or less if those elements reacted in turn", "the learned potential has no spin; in r²SCAN the moments were started parallel, and some may have turned over; no other start was tried, though another order may lie lower, and the real crystal may be antiferromagnetic or nonmagnetic"]}, "run_times": ["structure search with the learned potential PET-MAD, 8 runs (151 to 237 atoms): 1,085 to 1,876 s each on 16 vCPUs (AMD EPYC).", "r²SCAN relaxation in our DFT code, 3 runs (218 to 237 atoms): 433 to 1,887 s each on 60 vCPUs (Intel Xeon).", "r²SCAN single point in our DFT code (237 atoms): 12,816 s on 60 vCPUs (Intel Xeon).", "r²SCAN relaxation in our DFT code (151 atoms): 621 s on 16 vCPUs (AMD EPYC).", "r²SCAN single point in our DFT code, 3 runs (151 to 234 atoms): 623 to 6,055 s each on 60 vCPUs (Intel Xeon).", "r²SCAN relaxation of the bulk contact, strained and unstrained, in our DFT code, 4 runs (1 atoms): 25 to 61 s each on 4 vCPUs (AMD EPYC)."]}